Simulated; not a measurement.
{"formula": "Bi2GeS4", "space_group": "Pnma", "property": "lattice thermal conductivity", "of": {"temperature_K": 300}, "method": {"name": "the phonons' Boltzmann equation with three-phonon, four-phonon and isotope scattering, and wave-like tunnelling between branches, on forces from r²SCAN+rVV10", "program": "The DFT code, phono3py 4.13 and FourPhonon 1.3, with our own scripts for the force constants", "known_error": "In our tests near 300 K, some in PBEsol, crystals that were too anharmonic for this method or had imaginary modes came out at 0.3 to 4 times the measured value."}, "notes": ["The crystal is taken as perfectly ordered, and any mixing of its elements on one kind of site, as in a solid solution, would usually lower the conductivity, and greatly if their masses differ widely.", "An element's sites are numbered in the order in which the structure lists them.", "Wavevectors q are in the reciprocal axes of the conventional cell.", "The vibrations are calculated without spin–orbit coupling, which can shift them with such heavy atoms.", "The remaining notes are on the crystal's structure and ground state.", "Without spin–orbit coupling, the gap in r²SCAN+rVV10 of a compound of Pb, Bi or Po can be far wider than the real one, as it is in PbTe and Bi₂Te₃.", "With spin–orbit coupling a gap in r²SCAN+rVV10 is usually too narrow, so it needn't be nearer the real one than the gap without."], "caution": "Some of these results are doubtful; see the notes after them.", "values": {"conductivity_W_per_m_K": null}, "structure": {"cell": {"a": 11.921, "b": 3.934, "c": 14.656}, "sites": [["Bi", "4c", 0.0642, 0.25, 0.1026], ["Bi", "4c", 0.0893, 0.25, 0.5978], ["Ge", "4c", 0.2247, 0.25, 0.8226], ["S", "4c", 0.0309, 0.25, 0.7844], ["S", "4c", 0.0602, 0.25, 0.408], ["S", "4c", 0.2569, 0.25, 0.2104], ["S", "4c", 0.3509, 0.25, 0.4867]], "relaxed_in": "r²SCAN+rVV10", "starting_structure": "a guess, made by putting other elements into another crystal's structure, and relaxing or resizing it with learned potentials"}, "ground_state": {"method": "r²SCAN+rVV10", "program": "dft", "energy_above_hull_meV_per_atom": 60, "magnetic_order": "none"}, "notes_on_the_results": {"notes": ["The conductivity isn't settled, since at 300 K the calculated widths of its phonons are on average 9.8% of their frequencies, and we trust this perturbation theory only up to 8%. The fitted force constants give no imaginary phonon.", "The solution itself came to 0.68 W/(m K), as a mean over directions. That and the figures below may be far off, and count as no values. In our tests, crystals that were too anharmonic mostly came out at 0.4 to 0.9 times their measured conductivities, but CuI at 4 times. The force constants were fitted to the forces in 50 randomly displaced supercells, with Born charges found by perturbation theory with r²SCAN.", "By direction, the solution came to 0.52 W/(m K) along a, 1.03 along b and 0.50 along c.", "The heat capacity is 1.60 MJ/(m³ K). In displacements as large as classical thermal motion's, the cubic forces are 20% of the harmonic ones. The strongest bonds set that figure, which says little of a loosely held atom. Over all the modes, most of which carry little heat, the phonons' widths are on average 9.8% of their frequencies. Four-phonon collisions make 10% of the scattering of those that carry the heat.", "Half of the heat is carried by phonons below 33 cm⁻¹, and nine tenths below 130, in a spectrum that reaches 314. Half is carried by free paths of over 4.0 nm, in modes that hold 1.6% of the heat capacity. Half is carried by phonons that are faster than 1.3 km/s, and half by those that live longer than 3.4 ps. These medians follow whichever modes still carry the heat, so more scattering can raise them. Those figures are of the mean over directions. In the worst one, half of the heat is carried by modes that hold 0.25% of the heat capacity, and the carriers' velocities have a median component that way of 0.95 km/s, and their lifetimes a median of 4.6 ps. In the best, those are 2.5%, 1.1 km/s and 2.5 ps.", "By frequency, in steps of 25 cm⁻¹ from zero, the shares of the heat are 39, 27, 16, 6, 2, 1, 2, 1 and 2%, with 4% above 225. By branch, counted from the lowest at each wavevector, the first 6 carry 14, 14, 14, 6, 2 and 3%, and the other 78 together 47%.", "These are the 8 modes with the largest shares of the heat on this mesh of 195 wavevectors, each with its number of equivalent wavevectors, its frequency, speed and lifetime, and their joint share: branch 3 at q = (0, 1/13, 0), ×2, 25 cm⁻¹, 3.6 km/s, 19 ps, 7.3%; branch 3 at q = (1/5, 0, 0), ×2, 14 cm⁻¹, 2.5 km/s, 21 ps, 3.1%; branch 1 at q = (1/5, 0, 0), ×2, 8 cm⁻¹, 1.4 km/s, 56 ps, 2.5%; branch 2 at q = (0, 1/13, 0), ×2, 12 cm⁻¹, 1.8 km/s, 24 ps, 2.3%; branch 2 at q = (0, 0, 1/3), ×2, 15 cm⁻¹, 1.7 km/s, 17 ps, 2.0%; branch 4 at q = (1/5, 0, 1/3), ×4, 25 cm⁻¹, 2.6 km/s, 4.3 ps, 1.8%; branch 2 at q = (1/5, 0, 0), ×2, 9 cm⁻¹, 1.5 km/s, 32 ps, 1.6%; branch 1 at q = (1/5, 0, 1/3), ×4, 15 cm⁻¹, 1.4 km/s, 14 ps, 1.6%. The modes nearest Γ also stand for the longer waves that the mesh misses, so their shares, and those of the lowest frequencies, depend on the mesh.", "It would be 6% higher without four-phonon scattering, the same with one isotope of each element, and 2% lower by relaxation times, which treat every collision as resisting the flow. Tunnelling between modes gives 45% of it, or 0.31 W/(m K), which is left out of the shares of the heat above. Our own correction for the longest sound waves, which phono3py's mesh samples poorly, gives 7% of the conductivity. In grains of 100 nm, whose walls scatter every phonon, it is 0.64 W/(m K), or 94% as much. That includes 0.31 W/(m K) of tunnelling, which was calculated again with the walls' scattering added to the modes' widths. Of the heat in those grains, tunnelling aside, half is carried below 37 cm⁻¹ and nine tenths below 150, and the lowest three branches carry 36%. With tunnelling, the conductivity within such a grain is 0.47 W/(m K) along a, 0.96 along b and 0.48 along c. Tunnelling isn't calculated again for the mean values without four-phonon scattering and with one isotope of each element, but is held at 0.31 W/(m K).", "By the fitted force constants, the lowest optical mode at Γ is 25 cm⁻¹, moving the atoms mostly along b, with 74% of its kinetic energy on Bi (56% on Bi2 and 17% on Bi1), 14% on S and 12% on Ge; and the lowest mode of the waves that double the cell, at q = (0, 0, 1/2), is 16 cm⁻¹, moving the atoms mostly along a, with 70% of its kinetic energy on Bi (40% on Bi2 and 30% on Bi1), 20% on S and 11% on Ge. Under 40 cm⁻¹ the fit can be off by tens of cm⁻¹, and can hide a weak instability. A mode can be low because its atoms are heavy, so these shares needn't show which atom is held most loosely.", "At 300 K its phonons are strongly damped. Heat then also shifts their frequencies, which is left out, and can change the value by a third or more.", "A separate calculation of its harmonic spectrum, by frozen waves, found no imaginary mode at its own wavevectors.", "The remaining notes are on the crystal's structure and ground state.", "The ground state's band edges weren't searched for again with spin–orbit coupling, so its gap with that may be too wide."]}, "run_times": {"this_property": ["Drawing of randomly displaced supercells: 3 s on 4 vCPUs (AMD EPYC).", "r²SCAN+rVV10 single point, 54 runs: from 19 s (112 atoms, 2 k-points) to 2.0 min (140 atoms, 2×2×2 k-mesh) on 16 vCPUs, summing to 36 min.", "r²SCAN DFPT permittivity and Born charges with their ground state (28 atoms, 40 k-points, 132-point k-mesh for the density and further k-points of its own for the field's response): 5.3 min on 16 vCPUs (AMD EPYC).", "phono3py and FourPhonon, phonon Boltzmann transport with three-phonon scattering and randomly sampled four-phonon processes, after a fit of force constants to given forces (28 atoms, 195 three-phonon q-points): 10 min on 16 vCPUs (AMD EPYC).", "Together these used 14 vCPU-hours."]}}